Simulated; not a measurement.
{"material": "amorphous Hf₉₀Ba₁₀ oxide", "family": "amorphous high-κ oxides", "design": {"base": "Hf", "second": "Ba", "second_percent": 10, "third": null, "third_percent": 0, "fourth": null, "fourth_percent": 0, "nitrogen": 0}, "nominal_atomic_percent": {"Ba": 3.45, "Hf": 31.03, "O": 65.52}, "method": "One cell of this glass, which learned potentials quenched from the melt and DFT then relaxed. One cell's values scatter about the glass's. Springs kept the hot anions from pairing. So fast a quench leaves more disorder than a real glass has, and the composition may really crystallise or unmix. VASP then calculated the cells in r²SCAN+rVV10 at one k-point, without spin. A cell counts as relaxed if no force is over 0.15 eV/Å. A learned potential proposes how the ions follow a strain or a field, and directions in which it slides are pinned. That can leave one cell's modulus a fifth too high. The moduli are Voigt's averages, an upper bound. Neighbours are counted within 1.32 times the cation's usual distance to its three nearest anions, and their means are over the cations. The mean bond length averages each kind of bond's median. The formation energy is from the elements' crystals and molecules, whose runs had their own cutoff and k-meshes, with no correction. The electrons' responses are plain r²SCAN's. The spectrum is of independent electrons on a finer mesh, with the empty bands raised by HSE06's shift. Tauc's line is fitted where α is 30,000 to 200,000 per cm, and no gap is given where it ends well below the cells' lowest transitions. The index is at 633 nm, from ε∞ in a finite field, with that spectrum's dispersion.", "check_against_measurements": {"summary": "Against measurements on dense films and bulk glasses of oxides and oxynitrides, this method's mean error, and its root-mean-square error in a change, were: density 1% low and 5% (45 cases); Young's modulus 18% low and 21% (29 cases); index 1% high and 3% (34 cases); dielectric constant κ 3% low and 37% (76 cases); Tauc gap 13% low and 23% (31 cases, and 1 with no value). Over amorphous materials of all sorts, they were 1% high and 2% for 50 bond lengths, and 1% high and 13% for 53 coordination numbers. No formation energy or thermal conductivity was compared.", "properties": {"density": {"bar": "met", "least_change_taken_as_resolved": "12%"}, "Young's modulus": {"bar": "missed, with an error in a change of 21% (23% among films), against a bar of 11% and 64% for predicting no change", "least_change_taken_as_resolved": "26%"}, "refractive index": {"bar": "missed, with an error in a change of 4.1% among films, against a bar of 3.5% and 19% for predicting no change", "least_change_taken_as_resolved": "7%"}, "dielectric constant κ": {"bar": "missed, with an error in a change of 37% (45% among films), against a bar of 15% and 90% for predicting no change", "least_change_taken_as_resolved": "57%"}, "Tauc gap": {"bar": "missed, with an error in a change of 23%, against a bar of 9% and 39% for predicting no change", "least_change_taken_as_resolved": "26%"}, "mean bond length": {"bar": "missed, with an error in a change of 2.7% among films, against a bar of 2% and 22% for predicting no change", "least_change_taken_as_resolved": "4%"}, "mean coordination number": {"bar": "missed, with an error in a change of 13% (15% among films), against a bar of 10% and 69% for predicting no change", "least_change_taken_as_resolved": "17%"}}}, "atoms_in_the_cell": {"Ba": 4, "Hf": 31, "O": 66}, "density_g_per_cm3": 8.829, "mean_coordination": 6.371, "mean_bond_length_angstrom": 2.203, "formation_energy_ev_per_atom": -3.691, "failures": ["It gave no elastic constants. They came out unstable, which this method's noise can cause."], "structure_from_the_learned_potential": {"cubic_cell_side_angstrom": 11.048, "positions_angstrom": {"Ba": [[2.916, 7.482, 4.388], [5.671, 6.086, 1.038], [10.279, 2.125, 2.073], [10.672, 9.517, 0.402]], "Hf": [[6.656, 6.35, 4.496], [9.027, 8.667, 3.714], [6.908, 5.208, 7.551], [4.124, 6.773, 7.969], [4.274, 1.132, 4.407], [2.969, 2.525, 1.598], [5.044, 10.255, 7.829], [1.85, 5.594, 0.954], [5.497, 1.345, 10.531], [9.34, 0.851, 8.657], [5.77, 9.419, 3.074], [3.819, 4.112, 9.69], [7.872, 3.576, 10.809], [6.438, 2.138, 7.075], [2.167, 9.06, 8.123], [10.92, 9.924, 5.824], [1.596, 10.586, 3.232], [10.945, 6.881, 7.002], [6.747, 2.795, 3.314], [0.954, 4.52, 4.044], [1.107, 1.81, 6.485], [3.352, 9.014, 0.206], [2.128, 0.838, 9.891], [9.828, 6.074, 2.185], [0.312, 3.573, 9.121], [9.423, 3.825, 5.642], [7.077, 9.541, 0.212], [7.377, 10.747, 5.464], [7.695, 8.488, 8.529], [9.451, 6.093, 10.016], [3.985, 4.063, 6.095]], "O": [[10.19, 8.029, 2.314], [1.399, 0.195, 5.336], [2.558, 1.378, 3.281], [3.992, 10.916, 10.685], [7.756, 5.103, 9.361], [3.592, 2.239, 10.568], [10.536, 3.042, 7.321], [9.239, 7.262, 8.221], [1.982, 7.168, 7.13], [10.854, 10.844, 2.586], [0.245, 8.94, 7.562], [3.287, 7.988, 9.412], [1.636, 1.277, 0.747], [3.098, 2.245, 5.857], [3.607, 4.426, 0.885], [8.022, 5.609, 5.875], [1.658, 9.842, 9.994], [6.917, 9.6, 7.07], [5.311, 7.473, 3.412], [6.341, 4.756, 3.418], [10.871, 5.504, 8.572], [3.037, 10.882, 8.045], [5.307, 8.938, 1.089], [5.558, 1.092, 8.598], [7.769, 2.827, 1.629], [5.553, 2.811, 5.278], [6.777, 0.378, 0.571], [3.089, 7.092, 0.955], [1.442, 3.728, 2.149], [7.056, 8.862, 4.617], [0.946, 6.116, 2.779], [4.728, 5.835, 9.659], [8.048, 0.895, 6.973], [8.689, 10.201, 9.48], [1.83, 4.51, 10.172], [3.203, 4.882, 7.769], [0.231, 2.788, 4.909], [8.259, 6.79, 3.369], [5.422, 3.743, 7.848], [4.048, 8.676, 7.028], [6.008, 9.425, 9.485], [5.819, 3.383, 10.641], [8.47, 5.462, 0.801], [9.24, 10.478, 4.796], [7.712, 9.37, 2.143], [4.811, 2.231, 2.664], [10.979, 6.364, 0.324], [2.821, 4.853, 4.711], [10.962, 1.401, 9.751], [5.411, 0.409, 6.171], [6.37, 0.431, 3.808], [9.925, 8.041, 5.513], [1.907, 2.353, 8.42], [6.29, 7.109, 8.012], [10.758, 0.435, 7.184], [9.913, 3.898, 10.462], [9.944, 4.51, 3.463], [7.93, 3.487, 7.069], [1.04, 9.04, 4.421], [8.314, 2.553, 4.529], [11.004, 5.359, 5.69], [5.225, 5.812, 6.084], [7.977, 2.005, 9.602], [8.127, 7.861, 10.538], [2.178, 9.501, 1.674], [4.026, 10.206, 3.821]]}}, "structure_relaxed_by_dft": {"cubic_cell_side_angstrom": 11.032, "positions_angstrom": {"Ba": [[2.904, 7.477, 4.332], [5.646, 6.066, 1.052], [10.244, 2.113, 2.097], [10.654, 9.525, 0.377]], "Hf": [[6.675, 6.36, 4.485], [9.053, 8.703, 3.671], [6.909, 5.213, 7.53], [4.109, 6.763, 7.95], [4.261, 1.134, 4.405], [2.956, 2.514, 1.603], [5.046, 10.246, 7.806], [1.838, 5.562, 0.95], [5.471, 1.331, 10.536], [9.327, 0.867, 8.643], [5.77, 9.42, 3.067], [3.836, 4.096, 9.663], [7.848, 3.577, 10.787], [6.428, 2.134, 7.093], [2.172, 9.054, 8.106], [10.908, 9.906, 5.832], [1.579, 10.581, 3.221], [10.92, 6.871, 6.987], [6.731, 2.783, 3.315], [0.949, 4.505, 4.045], [1.111, 1.799, 6.479], [3.344, 8.994, 0.207], [2.101, 0.84, 9.889], [9.812, 6.064, 2.182], [0.312, 3.588, 9.104], [9.404, 3.815, 5.625], [7.07, 9.52, 0.201], [7.377, 10.755, 5.443], [7.68, 8.473, 8.504], [9.421, 6.089, 9.998], [3.992, 4.059, 6.075]], "O": [[10.193, 8.017, 2.267], [1.419, 0.173, 5.346], [2.537, 1.387, 3.299], [3.989, 10.903, 10.711], [7.732, 5.095, 9.35], [3.559, 2.234, 10.558], [10.506, 3.021, 7.316], [9.19, 7.218, 8.173], [1.987, 7.156, 7.119], [10.788, 10.79, 2.603], [0.234, 8.912, 7.575], [3.301, 7.99, 9.394], [1.634, 1.222, 0.788], [3.101, 2.242, 5.863], [3.598, 4.408, 0.897], [8.04, 5.61, 5.86], [1.67, 9.816, 9.99], [6.922, 9.6, 7.055], [5.321, 7.474, 3.415], [6.356, 4.756, 3.419], [10.855, 5.502, 8.556], [3.039, 10.881, 8.063], [5.298, 8.925, 1.09], [5.537, 1.085, 8.599], [7.747, 2.824, 1.624], [5.549, 2.81, 5.267], [6.786, 0.376, 0.566], [3.074, 7.073, 0.947], [1.418, 3.713, 2.138], [7.074, 8.88, 4.6], [0.937, 6.096, 2.778], [4.705, 5.838, 9.649], [8.043, 0.897, 6.974], [8.676, 10.193, 9.448], [1.832, 4.5, 10.154], [3.199, 4.865, 7.746], [0.234, 2.769, 4.898], [8.273, 6.811, 3.361], [5.416, 3.746, 7.848], [4.034, 8.676, 7.009], [5.991, 9.411, 9.467], [5.789, 3.378, 10.613], [8.446, 5.446, 0.798], [9.246, 10.482, 4.809], [7.713, 9.37, 2.13], [4.794, 2.227, 2.65], [10.959, 6.318, 0.316], [2.825, 4.845, 4.689], [10.954, 1.383, 9.764], [5.41, 0.421, 6.159], [6.359, 0.452, 3.789], [9.919, 8.035, 5.497], [1.887, 2.346, 8.404], [6.266, 7.11, 8.0], [10.76, 0.427, 7.19], [9.885, 3.876, 10.435], [9.914, 4.504, 3.482], [7.913, 3.489, 7.05], [1.025, 9.027, 4.401], [8.307, 2.519, 4.518], [11.007, 5.333, 5.695], [5.247, 5.793, 6.072], [7.943, 2.014, 9.556], [8.139, 7.849, 10.513], [2.172, 9.471, 1.69], [4.023, 10.197, 3.817]]}}, "run_times": ["melt and quench on the learned potential PET-MAD-S 1.6 (with VASP's single points, to correct its pressure), 6 runs (99 to 101 atoms): 4,595 to 8,691 s each on 4 vCPUs (AMD EPYC, Intel Xeon).", "r²SCAN+rVV10 relaxation in VASP, 6 runs (99 to 101 atoms): 330 to 682 s each on 16 vCPUs (AMD EPYC, Intel Xeon).", "r²SCAN response to a field in VASP, 4 runs (99 to 101 atoms): 1,057 to 2,703 s each on 16 vCPUs (AMD EPYC, Intel Xeon).", "r²SCAN+rVV10 force constants in VASP, 4 runs (99 to 101 atoms): 780 to 1,183 s each on 16 vCPUs (AMD EPYC, Intel Xeon).", "r²SCAN+rVV10 elastic constants in VASP, 5 runs (99 to 101 atoms): 961 to 1,916 s each on 16 vCPUs (AMD EPYC, Intel Xeon).", "HSE06 levels in VASP, 4 runs (99 to 101 atoms): 208 to 614 s each on 16 vCPUs (AMD EPYC, Intel Xeon).", "r²SCAN optical spectrum in VASP, 4 runs (99 to 101 atoms): 631 to 825 s each on 16 vCPUs (AMD EPYC, Intel Xeon).", "r²SCAN+rVV10 elastic constants in VASP, with no result: 1,614 s on 16 vCPUs (AMD EPYC)."]}